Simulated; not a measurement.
{"formula": "AcBi3S6", "space_group": "P2_1/m", "property": "point defect", "of": {"defect": "Bi on S's site", "site": ["S", "2e", 0.0996, 0.25, 0.9259]}, "method": {"name": "HSE06 supercell at one k-point, with the atoms held where r²SCAN+rVV10 left them after a search in PBEsol, and corrected for its size", "program": "VASP 6.6.1, with our DFT code for the band gap and the permittivities, and pydefect 0.10.1 for the correction", "known_error": "This sort of defect wasn't checked systematically, but donors' levels deeper than 0.1 eV were 0.3 eV from measured ones on average, and anion vacancies' 0.5 eV."}, "notes": ["The remaining notes are on the crystal's structure and ground state.", "Without spin–orbit coupling, the gap in r²SCAN+rVV10 of a compound of Pb, Bi or Po can be far wider than the real one, as it is in PbTe and Bi₂Te₃.", "With spin–orbit coupling a gap in r²SCAN+rVV10 is usually too narrow, so it needn't be nearer the real one than the gap without."], "caution": "Some of these results are doubtful; see the notes after them.", "values": {"host_band_gap_eV": 2.04, "stable_charges": [3, 0, -1], "further_charges_may_be_stable": true, "transition_levels": [{"charges": "+3/0", "above_valence_band_eV": 0.65, "below_conduction_band_eV": 1.39}, {"charges": "0/-1", "above_valence_band_eV": 0.76, "below_conduction_band_eV": 1.27}]}, "structure": {"cell": {"a": 11.604, "b": 4.088, "c": 11.766, "beta": 107.63}, "sites": [["Bi", "2e", 0.0551, 0.25, 0.1645], ["Bi", "2e", 0.3445, 0.25, 0.9042], ["Bi", "2e", 0.814, 0.25, 0.5206], ["Ac", "2e", 0.4545, 0.25, 0.3059], ["S", "2e", 0.0256, 0.25, 0.3835], ["S", "2e", 0.0996, 0.25, 0.9259], ["S", "2e", 0.3816, 0.25, 0.5353], ["S", "2e", 0.5745, 0.25, 0.8969], ["S", "2e", 0.6994, 0.25, 0.2486], ["S", "2e", 0.7572, 0.25, 0.7247]], "relaxed_in": "r²SCAN+rVV10", "starting_structure": "a calculated one from the Open Quantum Materials Database"}, "ground_state": {"method": "r²SCAN+rVV10", "program": "our DFT code", "energy_above_hull_meV_per_atom": 0, "magnetic_order": "none"}, "notes_on_the_results": {"notes": ["Charges from +3 to −1 were calculated, in a supercell of 60 atoms whose images lie 11.6 Å apart. There, at one mean-value k-point, away from Γ, VASP relaxed 19 defect structures with PBEsol, and then, with r²SCAN+rVV10, the best at each charge that the defect held. A relaxation stops, often at its first step in the second functional, once it is predicted to gain under 4 meV more in the first or 8 meV in the second, and that gain is counted. One that runs out of steps may have up to 50 meV left. The size correction (after Kumagai and Oba) uses a static permittivity of 22 to 51 by axis. Of three sites it is on the one that is lowest at a charge of −1, by 0.78 and 0.86 eV in PBEsol. Its other charges were started only there, and on another site its levels may differ. Of the six sites that S has, only three were calculated.", "VASP then ran HSE06 on six of the defect's structures and on the perfect cell, with the atoms held. Those are the states that were stable in r²SCAN or might become so, and the hybrid hasn't tested any other charge. The valence-band top is the perfect cell's highest level, moved by r²SCAN's step from its k-point to the true top, and the gap of 2.0 eV is HSE06's by our DFT code. These values leave out spin–orbit coupling, which narrows the ground state's gap by 0.62 eV.", "As the Fermi level rises through the gap, the defect's charge goes from +3 to 0, then −1. (+3/0) lies 0.65 eV above the valence-band top and 1.39 eV below the conduction-band bottom. It takes more than one electron at once (negative U), and there the charge +2 lies 0.27 eV higher and +1 lies 0.01 eV higher. (0/−1) lies 0.76 eV above the valence-band top and 1.27 eV below the conduction-band bottom.", "Counting from the valence-band top, the study from r²SCAN+rVV10's energies, in the same gap, has (+3/0) at 0.68 eV; (0/−1) at 0.85 eV.", "At a charge of −1, it has 4 Bi at 2.98 to 3.05 Å, where S had 4 Bi at 2.72 to 3.00 Å, and lies 0.3 Å off the site. At a charge of 0, with one unpaired electron and 50% of the atoms' spin on one Bi, it has 4 Bi at 3.01 to 3.16 Å, where S had 4 Bi at 2.72 to 3.00 Å, and lies 0.4 Å off the site. At a charge of +3, it has 3 S at 2.55 to 2.66 Å, where S had 4 Bi at 2.72 to 3.00 Å (of which 4 Bi are now 3.36 to 4.53 Å away), and lies 2.2 Å off the site.", "At a charge of +3 it has moved so far that it is really an interstitial beside a vacancy. Only the nearest neighbours are listed, so longer bonds may be left out."]}, "run_times": {"this_property": ["Our DFT code, r²SCAN single point, 2 runs (20 atoms): 63 s (18 k-points) and 72 s (84 k-points) on 4 vCPUs (Intel Xeon).", "Our DFT code, r²SCAN single point with band energies, 3 runs (20 atoms, 18 k-points): from 47 s (bands at 35 k-points) to 75 s (bands at 67 k-points) on 4 vCPUs (Intel Xeon), summing to 3.2 min.", "Our DFT code, r²SCAN single point with band energies (20 atoms, 48 k-points, bands at 4 k-points): 26 s on 16 vCPUs (Intel Xeon).", "Our DFT code, HSE06 single point with band energies (20 atoms, 15 k-points, bands at 3 k-points): 1.9 min on 32 vCPUs (Intel Xeon).", "Our DFT code, r²SCAN DFPT Γ-point phonons, permittivity and Born charges with their ground state (20 atoms, 36 k-points, 144-point k-mesh for the field's response in a reduced basis): 36 min on 16 vCPUs (Intel Xeon).", "Our DFT code, r²SCAN DFPT permittivity and Born charges with their ground state (20 atoms, 120 k-points, 384-point k-mesh for the field's response in a reduced basis): 20 min on 16 vCPUs (Intel Xeon).", "pydefect, finite-size charge corrections, 30 runs: 2 to 3 s each on 4 vCPUs (AMD EPYC), summing to 73 s.", "Its runs, timed or not, include those on the perfect crystal, and the semilocal search for the defect's structures."]}}